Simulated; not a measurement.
{"film": "amorphous SnO₂", "gas": "Kr", "method": "Plane-wave PAW DFT in VASP 6.6.1, at Γ, in fixed periodic cells with one neutral molecule or atom of the gas. The learned potential PET-MAD-S 1.6, with D3, proposed the sites and paths, and chose the optimiser's steps. Any structure here was then relaxed on r²SCAN+rVV10's own forces, with a cutoff of 400 eV and VASP's standard PAW datasets for most non-metals. Those settings also gave the vibrations, and leave multiple bonds such as N₂'s about 1% too long. Energies are single points at those structures, with more accurate datasets and a cutoff of 600 eV, in r²SCAN+rVV10, rev-vdW-DF2, PBE0-D3(BJ) and r²SCAN. The last lacks long-range dispersion, and any of them may prefer another site or path than the first's. Spin is assumed to be absent. Energies have no zero-point or thermal term, unless they say so.", "cells": "The film is modelled by 6 periodic cells, with no surface, which were chosen from 8 for a low energy and a wide gap. First the learned potential PET-MAD-S 1.6 quenched them from the melt at a median of about 60 K/ps, with springs to keep hot anions from pairing. r²SCAN, in an earlier build of our DFT code, then aged each by keeping whichever of over 100 local disturbances lowered it, and r²SCAN+rVV10 relaxed it to zero stress. This case tried 5 of them, with their atoms relaxed again in VASP.", "check_against_measurements": "This case has no verdict of its own. r²SCAN+rVV10's medians, with zero-point energy, were compared with measurements by marks that were set beforehand. For He, Ne, H₂, O₂, Ar and N₂ in plain, melt-quenched amorphous SiO₂ they're 0.07 eV from silica glass's heats of solution on average, and five bind too strongly. That passes the mark of 0.1 eV, but is 64% of their mean size, so it shows little more than that they're small. SiO₂ of ordinary density that was built by bond switching does the same.", "known_errors": "These are in r²SCAN+rVV10, with percentages of the values' mean size. A case's cells scatter by 0.12 eV (33%) on average, as a standard deviation, so a median of five is itself rough. In cells of 22 films, nearly all of light elements, eight k-points, relaxing at the final settings, or single points in a second code (our DFT code) each moved the value by at most 0.006 eV (under 2%) on average, as did eight copies of the cell with one molecule, in the learned potential. A harder search from another seed found a site more than 0.05 eV lower in 1 of 30 cells, by 0.38 eV (57% of that one).", "film_alone": {"atoms_in_a_cell": {"O": 70, "Sn": 35}, "density_g_per_cm3": 6.69, "median_gap_at_Γ_eV": {"r²SCAN+rVV10": 1.2, "rev-vdW-DF2": 0.68, "PBE0-D3(BJ)": 2.98, "r²SCAN": 1.22}}, "definitions": "A cell's energy of solution is that of moving one molecule or atom from the vacuum to the lowest site found in that cell, and is negative where it binds. The gas has to stay whole, with no new covalent bond, though it may bind to a metal's ion, and H₂O, NH₃, HF and H₂ to any cation. The potential relaxed it from dozens of starts in each cell, and r²SCAN+rVV10 from the lowest few of those. A real film also has rare sites that cells so small lack, which could hold the first of a gas more tightly. The gas's vibrations are harmonic, with the film held. One whose force constant is negative or under 0.05 eV/Å² is listed as soft, and is raised to that wherever it's used. The film's strain energy is that of its atoms as they stand, with the gas taken away, minus the relaxed film's. Two of the film's atoms count as bonded up to 0.33 Å beyond their covalent radii's sum, but not a metal to a metal, Si or Ge, nor two cations that only share an edge. A bond is listed as broken or made only if their distance also changes by more than 0.5 Å.", "cells_with_a_value": 5, "median_energy_of_solution_eV": {"r²SCAN+rVV10": 2.33, "rev-vdW-DF2": 2.59, "PBE0-D3(BJ)": 2.09, "r²SCAN": 2.74}, "methods_with_dispersion_agree": {"on_the_sign": true, "spread_eV": 0.5, "as_a_percent_of_r²SCAN+rVV10's": 21}, "r²SCAN+rVV10's_median_with_the_gas's_zero-point_energy_eV": 2.35, "by_cell": {"cell 1": {"energy_above_the_free_gas_eV": {"r²SCAN+rVV10": 2.42, "rev-vdW-DF2": 2.89, "PBE0-D3(BJ)": 2.15, "r²SCAN": 2.81}, "r²SCAN+rVV10": {"zero-point_energy_above_the_free_gas's_eV": 0.02, "gas's_wavenumbers_per_cm": [80, 110, 210], "nearest_contacts_Å": "Kr···O 2.61, Kr···O 2.65, Kr···Sn 2.72, Kr···O 2.78, Kr···O 2.91, Kr···O 3.00", "gas's_Bader_charge": 0.04, "from_its_centre_to_the_untouched_film's_nearest_atom_Å": 1.43, "film's_largest_move_Å": "O 1.26", "film's_strain_energy_eV": 1.42, "part_of_that_which_stays_once_the_film_is_relaxed_without_the_gas_eV": 0.04, "film's_bonds_changed": {"made": {"Sn–O": 1}}, "film's_atoms_within_4_Å_of_that_centre": "O 1.86 -1.78 -0.38; O -1.72 1.52 1.32; Sn -2.56 -0.28 0.89; O -1.29 0.71 -2.35; O 1.62 1.00 -2.20; O 2.67 -0.06 1.38; Sn 1.98 -1.88 1.64; O 1.18 3.05 -0.28; Sn -0.38 3.16 1.08; O -3.06 -1.03 -0.96; O -2.20 -2.20 1.30; Sn 2.63 -0.85 -2.01; O 0.44 -3.26 1.02; Sn 0.54 -3.25 -1.05; O 0.87 2.35 2.39; O -1.26 -2.76 -1.77; O -1.62 3.38 -0.46; Sn 0.05 1.54 -3.47; O 0.67 -1.98 3.20; O 1.42 -2.33 -2.74; Sn 2.92 2.33 -1.28; Sn -2.60 -0.61 -2.92; O 3.81 0.47 -0.98"}}, "cell 2": {"energy_above_the_free_gas_eV": {"r²SCAN+rVV10": 3.06, "rev-vdW-DF2": 3.19, "PBE0-D3(BJ)": 3.0, "r²SCAN": 3.49}, "r²SCAN+rVV10": {"zero-point_energy_above_the_free_gas's_eV": 0.03, "gas's_wavenumbers_per_cm": [130, 170, 190], "nearest_contacts_Å": "Kr···O 2.63, Kr···O 2.76, Kr···O 2.78, Kr···O 2.80, Kr···O 2.81, Kr···O 2.88", "gas's_Bader_charge": 0.0, "from_its_centre_to_the_untouched_film's_nearest_atom_Å": 1.86, "film's_largest_move_Å": "O 0.77", "film's_strain_energy_eV": 1.21, "film's_bonds_changed": "none", "film's_atoms_within_4_Å_of_that_centre": "O 1.50 -1.13 -1.84; O -2.13 1.51 0.89; O 1.06 -2.06 1.53; O 0.29 2.06 -1.88; O 1.70 0.68 2.13; O -2.24 -1.68 0.63; O -2.09 0.00 -1.98; O 0.32 2.68 1.23; O -1.18 -0.21 2.77; Sn -3.06 0.16 -0.16; Sn -0.88 -2.11 2.09; Sn 2.12 0.75 -2.24; Sn -1.17 2.97 -0.09; Sn 2.09 -2.37 -0.45; O 2.81 1.59 -0.55; Sn 0.12 1.47 2.99; O 0.17 -3.48 -0.45; O 3.46 -1.15 0.63; Sn 2.60 -1.04 2.47; Sn -1.28 1.63 -3.13; Sn 2.43 3.05 0.84"}}, "cell 3": {"energy_above_the_free_gas_eV": {"r²SCAN+rVV10": 1.55, "rev-vdW-DF2": 1.68, "PBE0-D3(BJ)": 1.6, "r²SCAN": 1.98}, "r²SCAN+rVV10": {"zero-point_energy_above_the_free_gas's_eV": 0.03, "gas's_wavenumbers_per_cm": [100, 120, 180], "nearest_contacts_Å": "Kr···O 2.65, Kr···O 2.68, Kr···O 2.82, Kr···O 2.89, Kr···O 2.92, Kr···O 2.95", "gas's_Bader_charge": 0.02, "from_its_centre_to_the_untouched_film's_nearest_atom_Å": 2.28, "film's_largest_move_Å": "O 0.58", "film's_strain_energy_eV": 0.65, "film's_bonds_changed": "none", "film's_atoms_within_4_Å_of_that_centre": "O -1.75 0.27 -1.97; O 1.99 -1.74 -0.45; O 2.12 -0.40 1.81; O 1.62 2.39 0.19; O -0.69 0.89 2.69; O -1.20 -1.73 2.07; Sn -1.27 2.29 -1.66; Sn -1.26 -1.77 -2.33; O -1.08 3.00 0.19; Sn -2.39 -0.23 2.12; O 0.70 2.32 -2.25; O -1.21 -3.02 -0.67; O 0.71 -2.05 -2.67; Sn 3.09 1.24 0.90; O 3.05 1.04 -1.27; O -3.51 -0.37 0.08; Sn 1.13 0.35 3.43; Sn 2.55 -2.41 1.30; Sn -1.04 -3.54 1.36; O 0.91 -3.33 1.95"}}, "cell 4": {"energy_above_the_free_gas_eV": {"r²SCAN+rVV10": 2.33, "rev-vdW-DF2": 2.59, "PBE0-D3(BJ)": 2.09, "r²SCAN": 2.74}, "r²SCAN+rVV10": {"zero-point_energy_above_the_free_gas's_eV": 0.02, "gas's_wavenumbers_per_cm": [80, 110, 190], "nearest_contacts_Å": "Kr···O 2.74, Kr···O 2.77, Kr···O 2.82, Kr···O 2.96, Kr···O 2.97, Kr···Sn 3.05", "gas's_Bader_charge": 0.02, "from_its_centre_to_the_untouched_film's_nearest_atom_Å": 2.0, "film's_largest_move_Å": "O 1.47", "film's_strain_energy_eV": 1.54, "part_of_that_which_stays_once_the_film_is_relaxed_without_the_gas_eV": 1.03, "film's_bonds_changed": {"broken": {"Sn–O": 13}, "made": {"Sn–O": 9}}, "film's_atoms_within_4_Å_of_that_centre": "O 1.41 -1.55 1.77; O 0.49 1.03 2.53; O -0.35 0.22 -2.79; O -2.84 0.68 -0.47; O 2.71 1.12 0.49; Sn -0.93 -1.73 -2.34; Sn -2.01 2.19 0.83; O -1.27 2.66 -0.96; O -1.99 -2.28 -0.81; O 0.74 -2.56 -1.69; Sn 2.30 0.25 2.31; Sn -2.06 1.22 -2.28; O 1.32 2.35 -1.98; O -2.36 0.95 2.35; O -1.81 -2.42 1.80; Sn 2.63 -2.53 0.51; O 3.27 -1.38 -1.04; Sn -0.02 -2.87 2.47; Sn -3.68 -1.32 -0.57; O -0.78 3.52 1.69; Sn 2.72 2.85 -0.65; Sn 1.42 1.22 -3.53; Sn -0.83 0.58 3.87"}}, "cell 5": {"energy_above_the_free_gas_eV": {"r²SCAN+rVV10": 0.3, "rev-vdW-DF2": 0.49, "PBE0-D3(BJ)": 0.27, "r²SCAN": 0.7}, "r²SCAN+rVV10": {"zero-point_energy_above_the_free_gas's_eV": 0.02, "gas's_wavenumbers_per_cm": [50, 90, 150], "nearest_contacts_Å": "Kr···O 2.83, Kr···O 2.89, Kr···O 2.91, Kr···O 2.92, Kr···O 3.26, Kr···O 3.34", "gas's_Bader_charge": 0.01, "from_its_centre_to_the_untouched_film's_nearest_atom_Å": 2.69, "film's_largest_move_Å": "O 0.16", "film's_strain_energy_eV": 0.15, "film's_bonds_changed": "none", "film's_atoms_within_4_Å_of_that_centre": "O -0.43 2.54 1.16; O 1.85 -1.36 -1.76; O -1.68 0.32 2.36; O -1.55 -1.49 -1.97; O -0.02 -3.15 -0.84; O 2.60 -1.57 1.41; O 1.54 1.48 2.62; O 1.82 1.88 -2.18; O 2.94 1.69 0.46; Sn 1.51 2.93 1.13; Sn 0.23 -2.32 -2.70; Sn -2.08 -2.89 -0.48; Sn -0.33 1.46 3.31; O -1.81 -2.77 1.51; O -0.69 1.73 -3.27; Sn -1.44 -1.55 3.14; Sn 2.97 -2.44 -0.43; O -3.42 0.50 -1.84; Sn 2.41 0.10 -3.12; O 0.62 -0.68 -3.88"}}}, "run_times": ["r²SCAN+rVV10 relaxation and vibrations of the free gas, in VASP (1 atoms): 47 s on 16 vCPUs (AMD EPYC).", "single points in r²SCAN+rVV10, then rev-vdW-DF2, then r²SCAN, then PBE0-D3(BJ), in VASP, 16 runs (1 to 106 atoms): 177 to 10,228 s each on 16 vCPUs (AMD EPYC, Intel Xeon).", "r²SCAN+rVV10 relaxation of the film alone, in VASP, 14 runs (105 atoms): 371 to 4,238 s each on 16 vCPUs (AMD EPYC, Intel Xeon).", "the search for sites and paths with the learned potential PET-MAD-S 1.6, 5 runs (106 atoms): 3,737 to 9,812 s each on 16 vCPUs (Intel Xeon).", "r²SCAN+rVV10 relaxation of the gas at a site, in VASP, 11 runs (106 atoms): 422 to 1,289 s each on 16 vCPUs (AMD EPYC, Intel Xeon).", "r²SCAN+rVV10 search for the saddle at a top, in VASP, 39 runs (106 atoms): 879 to 23,324 s each on 16 vCPUs (AMD EPYC, Intel Xeon).", "r²SCAN+rVV10 relaxations from both sides of the highest top, in VASP, 5 runs (106 atoms): 3,114 to 6,042 s each on 16 vCPUs (AMD EPYC, Intel Xeon).", "single points in r²SCAN+rVV10, in VASP, 10 runs (105 atoms): 570 to 1,307 s each on 16 vCPUs (AMD EPYC, Intel Xeon).", "r²SCAN+rVV10 vibrations of the gas in the held film, in VASP, 10 runs (106 atoms): 1,187 to 1,916 s each on 16 vCPUs (AMD EPYC, Intel Xeon).", "r²SCAN+rVV10 second search for a saddle, with the electrons converged to 1e-7 eV, in VASP, 4 runs (106 atoms): 2,188 to 15,645 s each on 16 vCPUs (AMD EPYC, Intel Xeon)."]}